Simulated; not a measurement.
{"formula": "ScRuSn", "space_group": "P4/nmm", "property": "optical response and colour of a metal", "method": {"name": "r²SCAN", "program": "dft", "known_error": "In our tests on 21 metals, its reflectance near 633 nm missed the measured one by 4 percentage points in the median, but by 19 to 28 in copper, TiN and AuAl₂, and in an earlier test by 38 in VN."}, "notes": ["The spectrum is that of independent particles, without local fields or spin–orbit coupling. The free electrons' damping isn't calculated, but taken as 0.1 eV. The transitions between bands are smeared by 0.1 eV, and their lifetimes, which would smooth peaks and dips, are left out.", "A reflectance is a flat surface's at normal incidence, and the colour is that of its mirror reflection in daylight. They and ε are means over polarisations. The film is free-standing and has that mean ε, and the sunlight is AM1.5G. The sphere is far smaller than the wavelength, and a value for a range is a mean over photon energy. The dip is the lowest clear local minimum from 390 to 750 nm, and its place is only rough.", "The lowest plasmon is taken as the first energy at which ε₁ rises through zero with an ε₂ under 2, or under 5 if that zero is sharp. The strongest peak of energy loss can lie far higher. Over 8 eV ε₁ often grazes zero, so the plasmon can be many eV wide, and another zero could have counted. Its energy hasn't been tested against measurement."], "caution": "The crystal's structure or ground state is in some doubt; see the notes after the results.", "values": {"unscreened_plasma_energy_of_free_electrons_eV": 3.56, "least_unscreened_plasma_energy_over_polarisations_eV": 2.66, "polarisation_of_plasmon_and_onset": "across c", "lowest_plasmon_eV": 13.94, "interband_onset_eV": null, "reflectance_percent": {"450 nm": 49, "550 nm": 41, "633 nm": 42, "650 nm": 44}, "permittivity_at_633_nm": {"ε1": 5.2, "ε2": 14}, "dip_in_reflectance": {"wavelength_nm": 570, "reflectance_percent": 40}, "interband_ε2": {"0.5 eV": 27, "0.75 eV": 13, "1 eV": 15, "1.25 eV": 17, "1.5 eV": 16, "2 eV": 14, "3 eV": 13, "5 eV": 7.0}, "colour_CIELAB": {"L*": 71, "a*": 2, "b*": -7, "C*": 7}, "sunlight_absorbed_by_an_opaque_piece_percent": 52, "daylight_through_a_10_nm_film_percent": 31, "width_of_hyperbolic_range_eV": 0.0, "absorption_of_a_small_sphere_in_water_um2_per_um3": {"400 to 700 nm": 12, "700 to 1350 nm": 6.1}, "mean_interband_ε2_from_800_to_2500_nm": 16}, "structure": {"origin_choice": 2, "cell": {"a": 4.389, "c": 6.39}, "sites": [["Sc", "2c", 0.25, 0.25, 0.2645], ["Ru", "2a", 0.75, 0.25, 0], ["Sn", "2c", 0.25, 0.25, 0.7516]], "relaxed_in": "r²SCAN", "starting_structure": "a calculated one from the Open Quantum Materials Database"}, "ground_state": {"method": "r²SCAN", "program": "dft", "energy_above_hull_meV_per_atom": 59, "magnetic_order": "none"}, "notes_on_the_results": {"notes": ["The free electrons' plasma energy is 3.56 eV (3.9 across c and 2.7 along c). The plasmon is given for light polarised across c, where the crystal conducts best. That polarisation's ε₁ first rises through zero at 0.81 eV, but with an ε₂ of 9.7 that is too damped to count as a plasmon. The lowest zero that is sharp, or has little loss, is the plasmon at 13.94 eV.", "Up to 8 eV, the mean ε₂ of the transitions between bands has local peaks of 18 at 1.6 eV, 18 at 2.6 eV and 17 at 3.9 eV. For light polarised across c, the ε₂ of the transitions between bands is already over 1 at 0.3 eV, the lowest energy that is looked at, so no onset is given. A clear window, in which it stays under 1 just above the plasmon, is looked for only where the plasmon lies under 5 eV.", "At 633 nm, by axis, ε is 5.4 + 17i across c and 4.7 + 8.6i along c. Depending on the polarisation, it reflects 47% across c and 34% along c, a contrast of 13 points.", "Between 0.5 and 5 eV, a small sphere of it in water absorbs with its most prominent peak at 0.78 eV, where its cross-section for each volume is 6.7 μm² per μm³ and ε is −2.5 + 9.7i for the polarisation that absorbs most. By 5 eV that cross-section has risen further, to 76. The sphere's plasmon needs ε₁ near −3.5 and a small ε₂.", "From 0.81 eV to 1.24 eV, ε₁ is negative for one polarisation and positive for another, and that is the widest of several such stretches. But to count as hyperbolic it has to be larger in size than ε₂ in both, and no such range is 0.05 eV wide. Within that stretch it comes nearest at 1.04 eV, where ε is 13 + 17i across c and −5.5 + 18i along c.", "The remaining notes are on the crystal's structure and ground state.", "The crystal lies 59 meV per atom above another structure of this formula, one from OQMD in space group I4/mmm."]}, "run_times": {"this_property": ["r²SCAN single point with independent-particle optics (6 atoms, 490 k-points, 245-point k-mesh for the optics, 98 bands, k·p interpolation between the k-points): 36 s on 4 vCPUs (Intel Xeon)."]}}